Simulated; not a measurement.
{"material": "MnCu₂Al on β-Ga₂O₃(001)", "family": "contacts to zinc oxide and gallium oxide", "design": {"semiconductor": "beta-Ga2O3", "face": "(001)", "contact": "MnCu2Al"}, "method": "Our DFT code. The contact is strained by up to 7% to fit the semiconductor's face, in up to eight orientations. For each, the learned potential PET-MAD searches where the two crystals end and how their outer atoms lie. Cells are ranked by its interface energy plus its energy for straining 1 nm of the contact. The lowest four, of those within 0.4 J/m² of the lowest, are relaxed in r²SCAN with PAW at 480 eV. Each alternates semiconductor and contact, with no vacuum and two interfaces, which are searched separately. Unless the face is polar, its barrier is the mean of the two. The electrostatic potential in the semiconductor's middle places the bulk's HSE06 band edges against r²SCAN's Fermi level, and the result is the mean over the cells. A cell's k-mesh is shifted to leave out the zone's centre and its other high-symmetry points, so that r²SCAN's narrow gap holds the Fermi level back less. VASP supplied the edges' small steps from the k-mesh to the true extrema, and the valence edge's rise by spin–orbit coupling.", "check_against_measurements": {"summary": "This method failed its comparison with measurements on such contacts. Against published electron barriers of 28 contacts on ZnO and β-Ga₂O₃, it was 0.57 eV off (root mean square), and 0.28 eV too low on average. The difference between two contacts was 0.75 eV off, which is worse than the 0.25 eV of predicting none, as it makes barriers vary with the metal far more than measured ones do. Compounds and interface energies are unchecked. That comparison came before the search was made to favour stoichiometric faces, and a rerun of most of its cases was still worse than predicting none. The calculated gaps of ZnO and β-Ga₂O₃ are only 2.50 and 4.19 eV, against a measured 3.35 (as quoted in Allen's thesis, University of Canterbury, 2008) and 4.88 (as quoted by Mock et al., Physical Review B 96, 245205, 2017), so hole barriers are probably too low. So these values are this method's, and aren't known to be a real contact's.", "properties": {}}, "no_result": "3 of its 3 cells gave no result, as their electrons didn't reach self-consistency, their distances or energies were impossible, or their runs were lost.", "run_times": ["structure search with the learned potential PET-MAD, 4 runs (232 to 247 atoms): 1,207 to 1,362 s each on 16 vCPUs (AMD EPYC)."]}